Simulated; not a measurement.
{"formula": "La2AgGa", "space_group": "P4/mmm", "property": "relaxed structure and formation energy", "method": {"name": "r²SCAN", "program": "dft", "known_error": "On alloys and other crystals with few anions or none in our tests, it missed measured formation enthalpies by 0.05 eV per atom and volumes by 1.5% on average. Its competing phases and elements may have used any of our builds. Put on one zero, their energies agreed within 0.13 meV per atom in nine of ten, but about one magnetic run in fifty ended in another state."}, "notes": ["A learned potential took the relaxation's first steps, and DFT finished it. No distortion of lower symmetry was looked for, except any that an order of spins or orbitals brings, so the crystal may be unstable against one.", "The hull is built from a list of measured and predicted phases of these elements, in the same method. Most of those were relaxed by a learned potential and then loosely by DFT, which in a few left the potential's cell as it was.", "In our tests the cohesive energies of 22 transition metals missed by 0.4 eV per atom on average, and a compound carries its elements' errors in proportion.", "The states at the Fermi level are averaged over about 0.1 eV.", "The formation energy is relative to double hcp La, fcc Ag and α-Ga."], "caution": "Some of these results are doubtful; see the notes after them.", "structure": {"cell": {"a": 5.401, "c": 3.768}, "sites": [["La", "2e", 0, 0.5, 0.5], ["Ag", "1a", 0, 0, 0], ["Ga", "1c", 0.5, 0.5, 0]], "relaxed_in": "r²SCAN", "before_relaxation": {"source": "a calculated one from the Alexandria database", "space_group": "P4/mmm", "cell": {"a": 5.408, "c": 3.771}, "sites": [["La", "2e", 0, 0.5, 0.5], ["Ag", "1a", 0, 0, 0], ["Ga", "1c", 0.5, 0.5, 0]]}}, "values": {"formation_energy_eV_per_atom": -0.429, "energy_above_hull_meV_per_atom": 50, "cohesive_energy_eV_per_atom": 3.82, "band_gap_eV": 0.0, "states_at_fermi_level_per_eV_per_atom": 1.05, "unenhanced_sommerfeld_coefficient_mJ_per_K2_per_mol_of_atoms": 2.48, "density_g_per_cm3": 6.88, "volume_Å3_per_atom": 27.48, "magnetic_order": "ferromagnetic", "kind_of_order_is_decided_in_this_method": false, "net_moment_μB_per_formula_unit": 0.49, "dimensions_of_bonding": 3, "is_polar": false, "nearest_neighbours_Å": {"La–Ag": 3.29, "La–Ga": 3.29}, "neighbours": {"La": "4 Ag at 3.29 Å, 4 Ga at 3.29 Å and 6 La (2 at 3.77 and 4 at 3.82 Å)", "Ag": "8 La at 3.29 Å and 2 Ag at 3.77 Å", "Ga": "8 La at 3.29 Å"}, "shortest_distances_of_other_pairs_Å": {"Ga–Ga": 3.77, "Ag–Ga": 3.82}, "lowest_mixture_of_other_formulas": [{"formula": "LaGa", "space_group": "Cmcm", "share_of_atoms": 0.5, "formation_energy_eV_per_atom": -0.69, "structure_is_from": "the Materials Project"}, {"formula": "LaAg", "space_group": "Pnma", "share_of_atoms": 0.5, "formation_energy_eV_per_atom": -0.268, "structure_is_by_analogy": true}], "energy_above_that_mixture_meV_per_atom": 50}, "notes_on_the_results": {"notes": ["Another structure of this formula, one from the Materials Project in space group Fm-3m, lies 25 meV per atom below the crystal. That structure has a formation energy of −0.455 eV per atom and 27.4 Å³ per atom, and is listed with 4 atoms in its primitive cell. On its own mesh of k-points, that structure's gap is zero in r²SCAN.", "The magnetic order is undecided, since a rougher run with opposed spins, which are slight within the atomic spheres, ended near or below parallel spins and wasn't followed up. DFT often gives a metal weak moments that the real one lacks, so this one's may not be real."]}, "run_times": {"relaxation_and_ground_state": ["The learned potential PET-MAD, first guess at the structure, which DFT may not use (4 atoms): 14 s on 4 vCPUs (AMD EPYC).", "r²SCAN single point, 11 runs: from 7 s (4 atoms, 300 k-points, light settings) to 46 s (8 atoms, 192 k-points, spin-polarised, light settings) on 4 vCPUs (Intel Xeon), summing to 4.1 min.", "r²SCAN relaxation (4 atoms, 350 k-points, spin-polarised, 4 steps): 33 s on 4 vCPUs (Intel Xeon).", "r²SCAN relaxation, 2 runs (4 atoms, 1,944 k-points): 15 s (4 steps) and 41 s (spin-polarised, 5 steps) on 16 vCPUs (Intel Xeon).", "r²SCAN single point with band energies (4 atoms, 1,944 k-points, bands at 184 k-points, spin-polarised): 17 s on 16 vCPUs (Intel Xeon).", "Together these used 39 vCPU-minutes."]}}